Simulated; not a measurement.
{"formula": "Ba3Sr2Ti5O15", "space_group": "C2/m", "property": "the gap in a hybrid made for molecules, with unscreened exchange at long range", "method": {"name": "a long-range corrected hybrid, starting from the crystal as relaxed in r²SCAN", "program": "dft", "settings": {"hybrid": "LC-wPBE"}, "run_in": "LC-ωPBE", "as_run": ["The DFT code calculated the crystal as relaxed in r²SCAN, with no atom moved, in LC-ωPBE, which has no exact exchange at short range and 100% at long range, on PBE."], "in_general": "CAM-B3LYP (Yanai et al., 2004) and LC-ωPBE (Vydrov and Scuseria, 2006) lack a crystal's screening. Spin–orbit coupling and zero-point motion are left out. Allowing for those, in our tests CAM-B3LYP's gaps were 1 to 3 eV too wide in semiconductors and main-group oxides, and LC-ωPBE's 4 to 5, reaching 5 and 7 with partly filled d shells. CAM-B3LYP was within about 1 eV in alkali halides and alkaline-earth fluorides. The DFT code gives the levels and the moments. Our own scripts find the band edges, taking levels between the k-mesh's points from a like hybrid of shorter range.", "caveats": ["The real crystal has Ba and Sr at random. This is an ordered model of it, in a supercell of five formula units, which isn't cubic."]}, "notes": ["The DFT code calculated the crystal as relaxed in r²SCAN, with no atom moved, in LC-ωPBE, which has no exact exchange at short range and 100% at long range, on PBE."], "structure": {"cell": {"a": 16.79, "b": 5.602, "c": 6.861, "beta": 105.8}, "sites": [["Ba", "2a", 0, 0, 0], ["Ba", "4i", 0.4002, 0, 0.6016], ["Sr", "4i", 0.1997, 0, 0.8006], ["Ti", "2c", 0, 0, 0.5], ["Ti", "4i", 0.2011, 0, 0.2999], ["Ti", "4i", 0.3978, 0, 0.0995], ["O", "2b", 0, 0.5, 0], ["O", "4f", 0.25, 0.25, 0.5], ["O", "4i", 0.1006, 0, 0.3996], ["O", "4i", 0.2994, 0, 0.1989], ["O", "8j", 0.0523, 0.2475, 0.7002], ["O", "8j", 0.1533, 0.2504, 0.0971]], "relaxed_in": "r²SCAN", "starting_structure": "a guess, made by putting Sr on some of the Ba sites of a supercell of BaTiO3"}, "values": {"band_gap_by_LC-ωPBE_in_eV": 8.5}, "notes_on_the_results": {"notes": ["Band gap (LC-ωPBE): 8.50 eV, indirect, from the zone-boundary point k = (1, 0, −0.5) to Γ. The least direct gap is 8.53 eV, at Γ. r²SCAN's own gap is 2.20 eV, and its least direct gap is 2.32 eV. Here k is in the reciprocal axes of the conventional cell."]}, "run_times": {"this_calculation": ["LC-ωPBE single point (25 atoms, 36 k-points): 2.0 min on 16 vCPUs (AMD EPYC).", "The DFT code, double-range-separated hybrid single point with band energies (25 atoms, 36 k-points, bands at 10 k-points): 3.8 min on 16 vCPUs (AMD EPYC).", "Together these used 92 vCPU-minutes."]}}